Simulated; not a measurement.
{"formula": "Mg2ZnCrN4", "space_group": "I-42m", "property": "Seebeck coefficient against doping and temperature", "of": {"carriers": "electrons"}, "method": {"name": "Boltzmann equation at a constant relaxation time, on r²SCAN's bands with spin–orbit coupling", "program": "The DFT code and BoltzTraP2 26.3.1", "known_error": "In our only tests with gaps over 1 eV in r²SCAN, on three oxides and TiCoSb, whose gaps reach 2.2 eV, it fell short of all 14 measured coefficients, typically by a third."}, "notes": ["BoltzTraP2 interpolated the bands from 202 k-points that symmetry leaves distinct, and misses further points near the edges by about 1 meV.", "Each mass is that of one parabolic band with as many electrons and the same conductivity or Seebeck coefficient. Those are of the electrons alone, and count the undoped crystal's own among them.", "While one sign of carrier conducts, the coefficient depends on how the relaxation time changes with energy, and not on its length. The second set of values has scattering in proportion to the density of states, which in doped crystals missed measurements by more, nearly always falling short, and sometimes had the wrong sign.", "The highest power factor is sought among the dopings of 10¹⁷ to 10²¹ per cm³ that give the coefficient the carriers' own sign, and leave the Fermi level within 0.5 eV of the gap.", "Doping only moves the Fermi level in the static crystal's bands, which is crude at 10²¹ per cm³. Phonon drag and polarons are left out, and whether the crystal can be so doped or so heated isn't calculated."], "caution": "Some of these results are doubtful; see the notes after them.", "structure": {"cell": {"a": 4.562, "c": 9.011}, "sites": [["Mg", "4d", 0, 0.5, 0.25], ["Zn", "2a", 0, 0, 0], ["Cr", "2b", 0, 0, 0.5], ["N", "8i", 0.221, 0.221, 0.3895]], "relaxed_in": "r²SCAN", "starting_structure": "a calculated one from the Alexandria database"}, "values": {"net_doping_per_cm3": [1e+18, 1e+19, 1e+20, 1e+21], "seebeck_coefficient_microvolt_per_K": {"300 K": [-515, -319, -143, -46], "600 K": [-617, -419, -230, -84], "900 K": [-468, -473, -283, -113]}, "seebeck_coefficient_with_scattering_by_density_of_states_microvolt_per_K": {"300 K": [-456, -262, -94, -31], "600 K": [-550, -353, -167, -55], "900 K": [-562, -411, -221, -77]}, "seebeck_coefficient_by_axis_microvolt_per_K": {"a": {"300 K": [-516, -320, -144, -48], "600 K": [-619, -422, -233, -86], "900 K": [-472, -476, -286, -115]}, "c": {"300 K": [-501, -305, -125, 11], "600 K": [-575, -377, -183, -6], "900 K": [-393, -411, -218, -32]}}, "conductivity_over_relaxation_time_1e18_per_ohm_m_s": {"300 K": [0.03, 0.3, 2.9, 23], "600 K": [0.028, 0.27, 2.7, 22], "900 K": [0.037, 0.25, 2.5, 22]}, "conductivity_over_relaxation_time_by_axis_1e18_per_ohm_m_s": {"a": {"300 K": [0.042, 0.42, 4.1, 34], "600 K": [0.039, 0.39, 3.8, 33], "900 K": [0.054, 0.36, 3.5, 32]}, "c": {"300 K": [0.0065, 0.064, 0.57, 1.8], "600 K": [0.0048, 0.047, 0.43, 1.6], "900 K": [0.0052, 0.034, 0.31, 1.4]}}, "undoped_seebeck_coefficient_microvolt_per_K": {"600 K": -216, "900 K": -155}, "undoped_seebeck_coefficient_with_scattering_by_density_of_states_microvolt_per_K": {"600 K": -818, "900 K": -552}, "undoped_seebeck_coefficient_by_axis_microvolt_per_K": {"a": {"600 K": -219, "900 K": -159}, "c": {"600 K": -166, "900 K": -75}}, "undoped_conductivity_over_relaxation_time_1e18_per_ohm_m_s": {"600 K": 0.00047, "900 K": 0.025}, "undoped_conductivity_over_relaxation_time_by_axis_1e18_per_ohm_m_s": {"a": {"600 K": 0.00066, "900 K": 0.036}, "c": {"600 K": 8.4e-05, "900 K": 0.0036}}, "undoped_carriers_of_each_sign_per_cm3": {"600 K": 1.1e+16, "900 K": 6.5e+17}, "fermi_level_above_the_conduction_band_bottom_eV": {"300 K": [-0.09, -0.03, 0.05, 0.24], "600 K": [-0.24, -0.12, 0.01, 0.23], "900 K": [-0.39, -0.23, -0.05, 0.22]}, "conductivity_mass_in_electron_masses": {"300 K": [0.93, 0.93, 0.97, 1.2], "600 K": [1.0, 1.0, 1.1, 1.3], "900 K": [1.1, 1.1, 1.1, 1.3]}, "seebeck_mass_in_electron_masses": {"300 K": [1.2, 1.2, 1.2, 1.6], "600 K": [1.3, 1.3, 1.3, 1.5], "900 K": [1.4, 1.4, 1.4, 1.4]}, "highest_power_factor_over_relaxation_time_1e10_W_per_m_K2_s": {"300 K": 6.0, "600 K": 18, "900 K": 30}, "doping_at_that_power_factor_per_cm3": {"300 K": 1e+20, "600 K": 4e+20, "900 K": 6e+20}, "seebeck_coefficient_at_that_power_factor_microvolt_per_K": {"300 K": -122, "600 K": -130, "900 K": -152}, "gap_of_these_bands_eV": 1.06}, "ground_state": {"method": "r²SCAN", "program": "dft", "energy_above_hull_meV_per_atom": 37, "magnetic_order": "none"}, "notes_on_the_results": {"notes": ["The undoped crystal's own electrons and holes change the coefficient by 10 μV/K or more up to 10¹⁸ per cm³ at 900 K, and the second set's often at heavier doping and lower temperature too. Those values hang on the gap, and on giving electrons and holes the same relaxation time. r²SCAN usually makes a gap too narrow. HSE06 gives these bands a gap of 1.91 eV.", "The bands have a gap of 1.06 eV, against a gap of 1.07 eV without spin–orbit coupling.", "Within 0.3 eV of their bottom, the conduction bands have minima at the zone-boundary point k = (0, 0, 1) (one valley). Here k is in the reciprocal axes of the conventional cell. Valleys with a barrier of under 15 meV between them count as one.", "The undoped values hang on the gap, and the coefficient above all on the assumption that electrons and holes have the same relaxation time. At 600 K they hold only for a perfect crystal, since a real one's defects can outnumber so few carriers. At 600 K the coefficient can be tens of μV/K off, since the sums count no state over 18 kT from the Fermi level. At 300 K the gap is too wide for the sums to give them.", "The values without an axis are for grains of all orientations side by side. It can conduct under 5% as well along c as it does at best, so the coefficient there is of little use, and a few carriers of the other sign can set it.", "The remaining notes are on the crystal's structure and ground state.", "At its size, the gap in r²SCAN is typically 20 to 40% too narrow, by our tests, and can be under half the real one."]}, "run_times": {"this_property": ["r²SCAN+SOC single point with band energies, 2 runs (8 atoms, 5×5×5 k-mesh): 16 s (bands at 48 k-points) and 19 s (bands at 178 k-points) on 16 vCPUs (Intel Xeon).", "r²SCAN+SOC single point with band energies (8 atoms, 5×5×5 k-mesh, bands at 16 k-points): 19 s on 4 vCPUs (Intel Xeon).", "BoltzTraP2, band interpolation and Boltzmann transport (8 atoms, 12 bands, 202 irreducible k-points): 14 s on 4 vCPUs (AMD EPYC).", "BoltzTraP2, band interpolation and search for valleys (8 atoms, 12 bands, 202 irreducible k-points): 5 s on 4 vCPUs (AMD EPYC).", "Together these used 12 vCPU-minutes."]}}